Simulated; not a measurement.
{"formula": "Sc2ZrPt9", "space_group": "P4/mmm", "property": "relaxed structure and formation energy", "method": {"name": "r²SCAN", "program": "our DFT code", "known_error": "On alloys and other crystals with few anions or none in our tests, it missed measured formation enthalpies by 0.05 eV per atom and volumes by 1.5% on average. Its competing phases and elements may have used any of our builds. Put on one zero, their energies agreed within 0.13 meV per atom in nine of ten, but about one magnetic run in fifty ended in another state."}, "notes": ["A learned potential took the relaxation's first steps, and DFT finished it. No distortion of lower symmetry was looked for, except any that an order of spins or orbitals brings, so the crystal may be unstable against one.", "The values with spin–orbit coupling rest on a further run, with no atom moved. All the others leave it out. In our tests on six compounds, our DFT code and VASP differed by 0.01 eV per atom on average in the coupling's effect on the formation energy.", "The hull is built from a list of measured and predicted phases of these elements, in the same method. Most of those were relaxed by a learned potential and then loosely by DFT, which in a few left the potential's cell as it was.", "In our tests the cohesive energies of 22 transition metals missed by 0.4 eV per atom on average, and a compound carries its elements' errors in proportion.", "The states at the Fermi level are averaged over about 0.1 eV.", "A label such as Pt1 counts that element's sites, in the structure's order.", "The formation energy is relative to hcp Sc (ferromagnetic in r²SCAN, unlike the real metal; the moments lower that metal by about 40 meV per Sc atom), ω-Zr (lower in r²SCAN than its usual form) and fcc Pt.", "Our list of phases has no other structure of this formula, so none was compared."], "structure": {"cell": {"a": 3.994, "c": 11.97}, "sites": [["Sc", "2g", 0, 0, 0.3363], ["Zr", "1a", 0, 0, 0], ["Pt", "1c", 0.5, 0.5, 0], ["Pt", "2e", 0, 0.5, 0.5], ["Pt", "2h", 0.5, 0.5, 0.3338], ["Pt", "4i", 0, 0.5, 0.1674]], "relaxed_in": "r²SCAN", "before_relaxation": {"source": "a calculated one from the Alexandria database", "space_group": "P4/mmm", "cell": {"a": 4.023, "c": 12.064}, "sites": [["Sc", "2g", 0, 0, 0.3364], ["Zr", "1a", 0, 0, 0], ["Pt", "1c", 0.5, 0.5, 0], ["Pt", "2e", 0, 0.5, 0.5], ["Pt", "2h", 0.5, 0.5, 0.3338], ["Pt", "4i", 0, 0.5, 0.1676]]}}, "values": {"formation_energy_eV_per_atom": -1.129, "energy_above_hull_meV_per_atom": 0, "cohesive_energy_eV_per_atom": 6.53, "band_gap_eV": 0.0, "states_at_fermi_level_per_eV_per_atom": 0.55, "unenhanced_sommerfeld_coefficient_mJ_per_K2_per_mol_of_atoms": 1.29, "density_g_per_cm3": 16.85, "volume_Å3_per_atom": 15.91, "magnetic_order": "none", "formation_energy_with_spin_orbit_eV_per_atom": -1.096, "band_gap_with_spin_orbit_eV": 0.0, "states_at_fermi_level_with_spin_orbit_per_eV_per_atom": 0.61, "dimensions_of_bonding": 3, "is_polar": false, "nearest_neighbours_Å": {"Sc–Pt": 2.8, "Pt–Pt": 2.82, "Zr–Pt": 2.82}, "neighbours": {"Sc": "12 Pt (4 at 2.80, 4 at 2.82 and 4 at 2.84 Å) [cuboctahedron]", "Zr": "12 Pt (4 at 2.82 and 8 at 2.83 Å) [cuboctahedron]", "Pt1": "4 Zr at 2.82 Å and 8 Pt at 2.83 Å [cuboctahedron]", "Pt2": "4 Sc at 2.80 Å and 8 Pt at 2.82 Å [cuboctahedron]", "Pt3": "8 Pt at 2.82 Å and 4 Sc at 2.82 Å [cuboctahedron]", "Pt4": "8 Pt (6 at 2.82 and 2 at 2.83 Å), 2 Zr at 2.83 Å and 2 Sc at 2.84 Å [cuboctahedron]"}, "shortest_distances_of_other_pairs_Å": {"Sc–Sc": 3.92, "Zr–Zr": 3.99}, "lowest_mixture_of_other_formulas": [{"formula": "ScZrPt6", "space_group": "P4/mmm", "share_of_atoms": 0.667, "formation_energy_eV_per_atom": -1.133, "structure_is_from": "Alexandria"}, {"formula": "ScPt3", "space_group": "Pm-3m", "share_of_atoms": 0.333, "formation_energy_eV_per_atom": -1.119, "structure_is_from": "the Materials Project"}], "energy_above_that_mixture_meV_per_atom": 0}, "notes_on_the_results": {"notes": ["The relaxed crystal is itself among the listed phases, one from Alexandria.", "No lower state came from starting with parallel spins."]}, "run_times": {"relaxation_and_ground_state": ["The learned potential PET-MAD, first guess at the structure, which DFT may not use (12 atoms): 15 s on 4 vCPUs (AMD EPYC).", "Our DFT code, r²SCAN single point, 5 runs (12 atoms): from 11 s (243 k-points, light settings) to 22 s (486 k-points) on 4 vCPUs (AMD EPYC), summing to 85 s.", "Our DFT code, r²SCAN relaxation, 2 runs (12 atoms, 4 steps): 8 s (196 k-points) and 15 s (486 k-points) on 16 vCPUs (AMD EPYC).", "Our DFT code, r²SCAN single point with band energies (12 atoms, 256 k-points, bands at 126 k-points): 12 s on 16 vCPUs (AMD EPYC).", "Our DFT code, r²SCAN single point with density of states (12 atoms, 150 k-points, 1,200-point k-mesh for the density of states): 10 s on 16 vCPUs (AMD EPYC).", "Our DFT code, r²SCAN+SOC single point with density of states (12 atoms, 150 k-points, 1,200-point k-mesh for the density of states): 30 s on 16 vCPUs (AMD EPYC).", "Together these used 27 vCPU-minutes."]}}